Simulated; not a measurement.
{"formula": "Y4PTe2S", "space_group": "P2/m", "property": "Bader charges", "method": {"name": "r²SCAN+rVV10, with Bader's analysis of the density", "program": "our DFT code", "known_error": "In our tests on over 100 crystals, our DFT code's and VASP's mean charges of an element differed by 0.01 e in the median, and by about 0.3 e at most, in perchlorates, where our DFT code's match a calculation with all the electrons."}, "notes": ["A Bader charge is not an oxidation state: in a salt it's usually smaller, and in an alloy it also counts how the atoms share the space.", "Our own script averages the atoms' charges, and gives any maximum of the density on a bond between two like atoms of a non-metal or metalloid to those atoms.", "Electrons between the atoms, as in an electride, count as an atom's unless the density has a maximum there.", "The values leave out spin–orbit coupling."], "structure": {"cell": {"a": 7.069, "b": 4.089, "c": 7.368, "beta": 108.67}, "sites": [["Y", "2m", 0.2607, 0, 0.7923], ["Y", "2n", 0.233, 0.5, 0.2083], ["P", "1a", 0, 0, 0], ["Te", "1f", 0, 0.5, 0.5], ["Te", "1g", 0.5, 0, 0.5], ["S", "1e", 0.5, 0.5, 0]], "relaxed_in": "r²SCAN+rVV10", "starting_structure": "a calculated one from the Alexandria database"}, "values": {"mean_charges_e": {"Y": 1.7, "P": -2.19, "Te": -1.43, "S": -1.76}, "mean_basin_volumes_Å3": {"Y": 16.1, "P": 31.1, "Te": 39.0, "S": 28.3}}, "ground_state": {"method": "r²SCAN+rVV10", "program": "our DFT code", "energy_above_hull_meV_per_atom": 17, "magnetic_order": "none"}, "run_times": {"this_property": ["Our DFT code, r²SCAN+rVV10 single point with Bader charges (8 atoms, 420 k-points): 14 s on 16 vCPUs (AMD EPYC)."]}}